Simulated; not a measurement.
{"material": "amorphous Si₅₁Ta₃₁Hf₁₈ oxide", "family": "optical oxide films and glasses", "design": {"base": "Si", "second": "Ta", "second_percent": 31, "third": "Hf", "third_percent": 18, "fourth": null, "fourth_percent": 0}, "nominal_atomic_percent": {"Hf": 5.71, "O": 68.3, "Si": 16.16, "Ta": 9.83}, "method": "The learned potential PET-MAD-S 1.6 cooled 6 melts of about 102 atoms (starting temperature 4200 to 4500 K) at 93 to 98 K/ps, with its pressure corrected to DFT's, to 45% of their starting temperature, and then to 300 K in a few ps. r²SCAN+rVV10 then relaxed each glass's atoms and volume at 0 K. Springs kept the hot anions from pairing. So fast a quench leaves more disorder than a real glass has, and the composition may really crystallise or unmix. VASP then calculated the cells in r²SCAN+rVV10 at one k-point, without spin. A learned potential proposes how the ions follow a strain or a field, and directions in which it slides are pinned. That can leave one cell's modulus a fifth too high. The moduli are Voigt's averages, an upper bound. Neighbours are counted within 1.32 times the cation's usual distance to its three nearest anions, and their means are over the cations. The mean bond length averages each kind of bond's median. The formation energy is from the elements' crystals and molecules, with no correction. The electrons' responses are plain r²SCAN's. The spectrum is of independent electrons on a finer mesh, with the empty bands raised by HSE06's shift. Tauc's line is fitted where α is 30,000 to 200,000 per cm, and no gap is given where it ends well below the cells' lowest transitions. The index is at 633 nm, from ε∞ in a finite field, with that spectrum's dispersion.", "check_against_measurements": {"summary": "Against measurements on dense films and bulk glasses of oxides and oxynitrides, this method's mean error, and its root-mean-square error in a change, were: density 1% low and 5% (45 cases); Young's modulus 18% low and 21% (29 cases); index 1% high and 3% (34 cases); dielectric constant κ 3% low and 37% (76 cases); Tauc gap 13% low and 23% (31 cases, and 1 with no value). Over amorphous materials of all sorts, they were 1% high and 2% for 50 bond lengths, and 1% high and 13% for 53 coordination numbers. No formation energy or thermal conductivity was compared.", "properties": {"density": {"bar": "met", "least_change_taken_as_resolved": "12%"}, "Young's modulus": {"bar": "missed, with an error in a change of 21% (23% among films), against a bar of 11% and 64% for predicting no change", "least_change_taken_as_resolved": "26%"}, "refractive index": {"bar": "missed, with an error in a change of 4.1% among films, against a bar of 3.5% and 19% for predicting no change", "least_change_taken_as_resolved": "7%"}, "dielectric constant κ": {"bar": "missed, with an error in a change of 37% (45% among films), against a bar of 15% and 90% for predicting no change", "least_change_taken_as_resolved": "57%"}, "Tauc gap": {"bar": "missed, with an error in a change of 23%, against a bar of 9% and 39% for predicting no change", "least_change_taken_as_resolved": "26%"}, "mean bond length": {"bar": "missed, with an error in a change of 2.7% among films, against a bar of 2% and 22% for predicting no change", "least_change_taken_as_resolved": "4%"}, "mean coordination number": {"bar": "missed, with an error in a change of 13% (15% among films), against a bar of 10% and 69% for predicting no change", "least_change_taken_as_resolved": "17%"}}}, "density_g_per_cm3": {"mean": 4.911, "standard_error": 0.098, "cells": 6}, "youngs_modulus_gpa": {"mean": 72.487, "standard_error": 5.966, "cells": 6}, "refractive_index": {"mean": 1.744, "standard_error": 0.023, "cells": 4}, "static_dielectric_constant": {"mean": 7.905, "standard_error": 0.312, "cells": 4}, "tauc_gap_ev": {"mean": 5.167, "standard_error": 0.066, "cells": 4}, "mean_coordination": {"mean": 4.689, "standard_error": 0.032, "cells": 6}, "mean_bond_length_angstrom": {"mean": 1.817, "standard_error": 0.003, "cells": 6}, "formation_energy_ev_per_atom": {"mean": -3.077, "standard_error": 0.007, "cells": 6}, "neighbours": {"Hf": {"O": {"number": 5.486, "median_distance_angstrom": 2.032}}, "O": {"Hf": {"number": 0.462, "median_distance_angstrom": 2.032}, "Si": {"number": 0.945, "median_distance_angstrom": 1.621}, "Ta": {"number": 0.769, "median_distance_angstrom": 1.931}}, "Si": {"O": {"number": 4.01, "median_distance_angstrom": 1.621}}, "Ta": {"O": {"number": 5.333, "median_distance_angstrom": 1.931}}}, "spectrum": {"note": "Near and below the gap it includes the defect states that so fast a quench leaves.", "photon_energy_ev": [4.2, 4.7, 5.2, 5.7, 6.2, 6.7, 7.2, 7.7, 8.2], "epsilon_2": [0.0, 0.0, 0.025, 0.308, 1.053, 1.939, 2.488, 2.638, 2.597]}, "notes_on_the_results": {"remarks": ["HSE06's highest filled and lowest empty levels at Γ, which may be a defect's, lie 5.38, 4.80, 5.34, 4.94 eV apart in the cells. It puts the six levels on each side of the gap 1.12 eV further apart, on average, than r²SCAN does.", "Tauc's line is fitted to the cells' mean r²SCAN spectrum of independent electrons, raised by that much, where α is 30,000 to 200,000 cm⁻¹. α first reaches 10,000 cm⁻¹ at 5.40 eV and 100,000 cm⁻¹ at 6.00 eV.", "The cells' own indices are 1.730, 1.732, 1.704, 1.808, and those cells' mean density is 4.946 g/cm³."]}, "run_times": ["melt and quench on the learned potential PET-MAD-S 1.6 (with VASP's single points, to correct its pressure), 4 runs (98 to 101 atoms): 5,416 to 7,381 s each on 4 vCPUs (AMD EPYC, Intel Xeon).", "r²SCAN+rVV10 relaxation in VASP, 6 runs (98 to 104 atoms): 418 to 1,033 s each on 16 vCPUs (AMD EPYC, Intel Xeon).", "r²SCAN response to a field in VASP, 4 runs (98 to 104 atoms): 1,715 to 2,877 s each on 16 vCPUs (AMD EPYC).", "r²SCAN+rVV10 force constants in VASP, 4 runs (98 to 104 atoms): 538 to 915 s each on 16 vCPUs (AMD EPYC, Intel Xeon).", "r²SCAN+rVV10 elastic constants in VASP, 6 runs (98 to 104 atoms): 867 to 1,376 s each on 16 vCPUs (AMD EPYC, Intel Xeon).", "HSE06 levels in VASP, 4 runs (98 to 104 atoms): 210 to 261 s each on 16 vCPUs (AMD EPYC, Intel Xeon).", "r²SCAN optical spectrum in VASP, 4 runs (98 to 104 atoms): 543 to 1,136 s each on 16 vCPUs (AMD EPYC, Intel Xeon).", "r²SCAN response to a field in VASP (again, by damped steps, as the Born charges had missed their sum rule), 2 runs (98 to 101 atoms): 1,416 to 3,328 s each on 16 vCPUs (AMD EPYC, Intel Xeon).", "melt and quench on the learned potential PET-MAD-S 1.6, 2 runs (104 atoms): 4,682 to 4,737 s each on 4 vCPUs (Intel Xeon)."]}